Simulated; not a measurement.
{"formula": "Pr5GeSi2", "space_group": "I4/mcm", "property": "surface energy and work function", "of": {"face": "(1 0 1)", "terminations": ["Pr, with Pr at 0.22 Å and Si at 0.78 Å beneath it as cut", "Pr, with Si at 0.56 Å beneath it as cut"]}, "method": {"name": "r²SCAN on a slab", "program": "our DFT code", "known_error": "In our r²SCAN tests on four faces of Fe and Ni, work functions were 0.25 to 1.0 eV too low, and Fe's mean surface energy matched measurement; other magnets' are untested."}, "notes": ["The slab was started in the crystal's magnetic order, and no other was tried at the face.", "The surface stress is rough: in our test on one face of a metal, it went from 0.8 to 1.9 N/m with the mesh and the thickness.", "The moments are sizes, for each element's outermost atoms, however deep those lie. Each is within a sphere whose radius is about 0.4 of its atom's shortest bond, so a change in that bond at the face changes the value by that alone.", "The cut breaks 12.5 Pr–Pr (3.37 to 3.97 Å), 9.4 Pr–Si (3.12 to 3.19 Å), 7.8 Pr–Ge (3.27 to 3.52 Å) and 1.6 Si–Si (2.54 Å) bonds per nm², for the two new faces together.", "The slab's two sides differ, so its energy and stress are their means, and any pair of numbers is in the order of the terminations.", "The slab is bare and stoichiometric. A learned potential (PET-OMat) chose its cut and starting positions, from which r²SCAN relaxed it, with its middle held. A reconstruction may have been missed, and no other thickness was tried.", "The remaining notes are on the crystal's structure and ground state.", "Pr is calculated as trivalent, with its 4f electrons held in the core, so their moment and levels are left out. Its PAW file is pslibrary's, regenerated with an added f projector that was set by agreement with VASP.", "r²SCAN can give a metal moments that are too large, or that the real one lacks, and can choose the wrong order."], "structure": {"cell": {"a": 7.911, "c": 14.094}, "sites": [["Pr", "4c", 0, 0, 0], ["Pr", "16l", 0.1772, 0.6772, 0.1453], ["Ge", "4a", 0, 0, 0.25], ["Si", "8h", 0.3867, 0.8867, 0]], "relaxed_in": "r²SCAN", "starting_structure": "a calculated one from the Materials Project", "slab": {"atoms": 32, "thickness_A": 13.8, "surface_cell": {"a": 7.91, "b": 9.0, "gamma": 116.1}}}, "values": {"mean_surface_energy_J_per_m2": 1.01, "work_function_eV": [2.7, 2.69], "mean_tensile_surface_stress_averaged_over_directions_N_per_m": 0.7, "outer_atoms_move_out_from_slab_middle_A": [{"Pr": -0.21}, {"Pr": -0.19}], "moment_within_spheres_of_topmost_atoms_μB": [{"Pr": 0.27}, {"Pr": 0.08}], "their_moment_within_spheres_in_the_crystal_μB": [{"Pr": 0.37}, {"Pr": 0.06}]}, "ground_state": {"method": "r²SCAN", "program": "our DFT code", "energy_above_hull_meV_per_atom": 1, "magnetic_order_without_4f_moments": "ferromagnetic"}, "notes_on_the_results": {"notes": ["Another cut of this face gives 1.01 J/m²."]}, "run_times": {"this_property": ["The learned potential PET-OMat, first guess at the structure, which DFT may not use (16 atoms): 9 s on 4 vCPUs (AMD EPYC).", "The learned potential PET-OMat, screening and relaxations of candidate slabs, 3 runs (at most 96 atoms): from 60 s (1 face) to 5.3 min (14 faces) on 16 vCPUs, summing to 7.5 min.", "Our DFT code, r²SCAN relaxation in a fixed cell, 10 runs (spin-polarised, cell with vacuum): from 2.7 min (32 atoms, 25 k-points, 5 steps) to 17 min (64 atoms, 15 k-points, 5 steps) on 16 vCPUs (Intel Xeon), summing to 75 min.", "Our DFT code, r²SCAN single point, 12 runs (spin-polarised): from 1.9 min (16 atoms, 490 k-points) to 17 min (32 atoms, 280 k-points) on 16 vCPUs (Intel Xeon), summing to 88 min.", "Together these used 46 vCPU-hours.", "These runs were for 7 cuts of its faces together."]}}